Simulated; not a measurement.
{"formula": "Cu2ScCrO4", "space_group": "P-3m1", "property": "effective masses", "method": {"name": "r²SCAN+U without spin–orbit coupling or phonons, as the bare bands' conductivity masses, averaged over each edge's carriers at 300 K", "program": "The DFT code and BoltzTraP2 26.3.1"}, "notes": ["A carrier's mass is the harmonic mean over directions.", "The distance to the next band is the least at one k-point, among the states within 0.1 eV of the edge.", "A density-of-states mass is that of one band with both spins which would hold as many carriers.", "The moments are held in their order, which a real crystal may have lost at 300 K. Another order, even of nearly the same energy, can halve or double a heavy mass.", "These masses can depend strongly on the U, and with the same U two codes differed by a quarter in one of our tests. Real carriers in such a crystal may hop as small polarons, which are left out.", "Coordinates of k are in the reciprocal axes of the conventional cell.", "The remaining notes are on the crystal's structure and ground state.", "r²SCAN binds monovalent Cu in oxides too weakly against divalent Cu and the metal, by about 0.1 eV for each Cu atom in our test against measurement. So it makes Cu₂O unstable against CuO and Cu, though the real one is stable.", "In our tests on oxides, the gap in r²SCAN with a U missed measured ones by 0.5 eV on average, and was about as often too wide as too narrow.", "r²SCAN+U can choose the wrong magnetic order, or give one to a crystal that really has none."], "caution": "Some of these results are doubtful; see the notes after them.", "structure": {"cell": {"a": 3.106, "c": 11.336}, "sites": [["Cu", "2d", "1/3", "2/3", 0.255], ["Sc", "1a", 0, 0, 0], ["Cr", "1b", 0, 0, 0.5], ["O", "2d", "1/3", "2/3", 0.0938], ["O", "2d", "1/3", "2/3", 0.4162]], "relaxed_in": "r²SCAN+U (U = 1 eV on Cr)", "starting_structure": "a calculated one from the Open Quantum Materials Database"}, "values": {"electron_mass_mₑ": 1.1, "electron_masses_by_direction_mₑ": {"in the ab plane": 0.95, "along c": 1.5}, "electron_density_of_states_mass_mₑ": 2.3, "effective_density_of_conduction_states_at_300_K_per_cm3": 8.5e+19, "conduction_bottom_at": "near k = (0, 0.33, 0.17)", "distance_to_the_next_conduction_band_of_its_spin_eV": 0.84, "distance_to_the_conduction_bottom_of_the_other_spin_eV": 0.53, "hole_mass_mₑ": 3.2, "hole_masses_by_direction_mₑ": {"in the ab plane": 2.3, "along c": 15}, "hole_density_of_states_mass_mₑ": 12, "effective_density_of_valence_states_at_300_K_per_cm3": 1e+21, "valence_top_at": "near k = (0.42, 0.17, 0.5)", "distance_to_the_next_valence_band_of_its_spin_eV": 0.0, "distance_to_the_valence_top_of_the_other_spin_eV": 0.08}, "ground_state": {"method": "r²SCAN+U", "program": "dft", "energy_above_hull_meV_per_atom": 32, "magnetic_order": "ferromagnetic", "kind_of_order_is_decided_in_this_method": false}, "notes_on_the_results": {"notes": ["HSE06 puts the valence top at K, so the holes' masses may differ from these.", "The remaining notes are on the crystal's structure and ground state.", "The magnetic order is undecided, since the lowest states are too close to rank with confidence.", "The gap depends on the order: in r²SCAN+U and on the same k-points, another state, with opposed spins and no net moment, has a gap that is 0.06 eV wider."], "on_the_method": {"known_error": "We have no test on magnets or on bands as narrow as its holes', whose masses depend strongly on the functional and the U, and whose real carriers often hop as small polarons."}}, "run_times": {"this_property": ["r²SCAN+U single point with band energies, 5 runs (8 atoms, 576 k-points, spin-polarised): from 10 s (bands at 77 k-points) to 16 s (bands at 320 k-points) on 16 vCPUs, summing to 64 s.", "r²SCAN+U single point with band energies (8 atoms, 576 k-points, bands at 2 k-points, spin-polarised): 16 s on 4 vCPUs (AMD EPYC).", "BoltzTraP2, band interpolation and Boltzmann transport (8 atoms, 5 bands, 562 irreducible k-points): 18 s on 4 vCPUs (AMD EPYC).", "Together these used 19 vCPU-minutes."]}}